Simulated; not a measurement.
{"formula": "Ba2HfSeS3", "space_group": "Immm", "property": "spin–orbit splittings at the band edges", "method": {"name": "r²SCAN with spin–orbit coupling", "program": "dft", "known_error": "In our tests on 11 semiconductors with no atom heavier than tellurium, r²SCAN's split-off energies were typically 5% under the measured ones (in Carrier and Wei, arXiv:cond-mat/0403409), while its gaps are usually too narrow, and its spin splittings have had only one test against measurement (Sakano et al., arXiv:1205.3005)."}, "notes": ["The bands, and so the gap, were made self-consistent with spin–orbit coupling, with no atom moved.", "The crystal has an inversion, which with time reversal keeps every level twofold, so no band's spins are split.", "Coordinates of k are in the reciprocal axes of the conventional cell."], "caution": "The crystal's structure or ground state is in some doubt; see the notes after the results.", "values": {"r²SCAN_gap_without_the_coupling_eV": 1.09, "r²SCAN_gap_with_the_coupling_eV": 1.06, "valence_top_at": "zone-boundary point k = (0.5, 0.5, 0)", "conduction_bottom_at": "Γ", "valence_spin_splitting_meV": 0, "valence_spin_splitting_coefficient_α_eV_Å": 0, "conduction_spin_splitting_meV": 0, "conduction_spin_splitting_coefficient_α_eV_Å": 0}, "structure": {"cell": {"a": 4.929, "b": 5.123, "c": 15.747}, "sites": [["Ba", "4i", 0, 0, 0.3562], ["Hf", "2a", 0, 0, 0], ["Se", "2d", 0.5, 0, 0.5], ["S", "2b", 0, 0.5, 0.5], ["S", "4i", 0, 0, 0.1624]], "relaxed_in": "r²SCAN+rVV10", "starting_structure": "a calculated one from the Alexandria database"}, "ground_state": {"method": "r²SCAN+rVV10", "program": "dft", "energy_above_hull_meV_per_atom": 79, "magnetic_order": "none"}, "notes_on_the_results": {"notes": ["Without the coupling, neither edge is a threefold level that lies clear of the other bands, so no split-off energy is given.", "The remaining notes are on the crystal's structure and ground state.", "At its size, the gap in r²SCAN+rVV10 is typically 20 to 40% too narrow, by our tests, and can be under half the real one."]}, "run_times": {"this_property": ["r²SCAN single point, 2 runs (7 atoms): 4 s (64 k-points) and 13 s (240 k-points) on 4 vCPUs (AMD EPYC).", "r²SCAN single point with band energies, 2 runs (7 atoms, 64 k-points): 5 s (bands at 9 k-points) and 14 s (bands at 60 k-points) on 4 vCPUs (AMD EPYC).", "r²SCAN+SOC single point with band energies (7 atoms, 64 k-points, with a search for the band edges over many further k-points): 11 s on 16 vCPUs (AMD EPYC).", "Together these used 5.3 vCPU-minutes."]}}